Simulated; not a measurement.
{"formula": "CoGaSn", "space_group": "F-43m", "property": "Mössbauer parameters", "of": {"nucleus": "119Sn"}, "method": {"name": "r²SCAN", "program": "dft", "known_error": "In our tests its isomer shifts missed 27 measured ones by 0.12 mm/s on average, and its splittings were typically a quarter off, and too large for tin(II)."}, "notes": ["The parameters are for atoms at rest. Velocities are for the γ ray of 23.87 keV.", "The isomer shift is against CaSnO₃ or SnO₂, from the density at the nucleus by a straight line that is fitted to the measured shifts of 27 sites. How well it ranks similar crystals hasn't been tested.", "The values leave out spin–orbit coupling.", "The remaining notes are on the crystal's structure and ground state.", "r²SCAN puts the magnetic metals Cr, Fe and Co too low in energy beside many of their compounds, so one that has been made can seem unstable, most of all where that element is among its competing phases. r²SCAN puts grey tin, the reference for Sn, about 0.1 eV per atom too far below white tin, the metal (against the real difference in Mehl et al., arXiv:2010.07168). So a metal's formation energy can be about 0.1 eV too high for each Sn atom, as our fit to measured intermetallics also finds, with a wide scatter. That changes its energy above the hull only where elemental Sn is a competing phase."], "values": {"sites": {"Sn": {"isomer_shift_mm_per_s": 1.65, "quadrupole_splitting_mm_per_s": 0}}}, "structure": {"cell": {"a": 5.877}, "sites": [["Co", "4a", 0, 0, 0], ["Ga", "4c", 0.25, 0.25, 0.25], ["Sn", "4d", 0.75, 0.75, 0.75]], "relaxed_in": "r²SCAN", "starting_structure": "a calculated one from the Open Quantum Materials Database"}, "ground_state": {"method": "r²SCAN", "program": "dft", "energy_above_hull_meV_per_atom": 127, "magnetic_order": "none"}, "notes_on_the_results": {"notes": ["By Löwdin's projections, Sn's valence shell holds 1.26 s and 2.58 p electrons. These counts move charge from anions to cations, so they compare only between sites with like neighbours, and to about 0.03 electron. In a few test crystals an s electron was worth about +3.6 mm/s of shift, and a p electron −0.4."]}, "run_times": {"this_property": ["r²SCAN single point with electric field gradients, 2 runs (3 atoms): 13 s (20×20×20 k-mesh) and 26 s (27×27×27 k-mesh) on 4 vCPUs (AMD EPYC).", "r²SCAN single point (3 atoms, 16×16×16 k-mesh): 11 s on 4 vCPUs (AMD EPYC).", "Together these used 3.3 vCPU-minutes."]}}